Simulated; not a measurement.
{"material": "amorphous Si₆₄N₂₁H₈O₇ at 2.140 g/cm³", "nominal_atomic_percent": {"H": 8.0, "N": 21.0, "O": 7.0, "Si": 64.0}, "how_its_cells_were_made": "Learned potentials (NEPs) cooled 6 melts of about 107 atoms (starting temperature 3200 to 3700 K) at 7.4 to 30 K/ps, at the stated density. Of several coolings of each, the amorphous one of lowest energy was annealed by the learned potential PET-MAD. The amorphous ones were 6 from NEP89. VASP, in r²SCAN+rVV10 without spin, then relaxed each glass's atoms at 0 K. Springs hindered gas molecules from forming while it was hot, and O from bonding to C or H. The density is an input. So fast a quench leaves far more dangling bonds than a real film has, and the composition may really crystallise or unmix.", "cells": 6, "density": {"method": "It's an input.", "g_per_cm3": 2.14}, "pressure": {"method": "The static pressure at that density, in r²SCAN+rVV10 by our DFT code.", "known_error": "It was within 1.5 GPa of VASP's in 19 films. It depends on the quench, and isn't a prediction of a deposited film's stress.", "gpa": -3.0}, "thermal_conductivity": {"method": "Calculated by the harmonic theory of Allen and Feldman, in r²SCAN+rVV10 without spin, by our plane-wave PAW DFT code. That relaxed each cell's atoms again at its volume, to 0.003 eV/Å, and found its force constants by perturbation theory, at 500 eV and the k-point (¼, ¼, ¼). They were interpolated to 4×4×4 wavevectors, with the long-ranged forces of the Born charges. Those forces are left out in cells 2, 4 and 6, where the filled and empty levels at that k-point, which may be a defect's, lie within 0.5 eV, and the levels there are smeared by 0.05 eV. A mode's diffusivity sums its couplings to the others by the heat flux, and we gave that sum's delta function a Gaussian's standard deviation of 1.2 to 1.3 meV, which is four spacings of the lower half of the modes. The modes have Bose–Einstein statistics, and the structure is frozen at every temperature. Anharmonicity, the long free paths of sound waves, any electrons' heat and a film's interfaces are left out.", "known_error": "It failed its check, and can read far too low. For 17 films of silicon nitride, silicon and carbon at room temperature, it gave a median 0.7 of the measured value, and 0.4 to 1.0 for eight in ten. It told them apart no better than one constant does. Hydrogenated silicon came out at a third of the measured value, and a bulk diamond-like carbon at under a tenth. Three carbon films read 0.8 to 1.5 at room temperature, and 0.4 to 0.9 at 100 K.", "numerical_tests": "In tests on ten networks' cells, more k-points moved the value at 300 K by 1% or less, and the Born charges' forces by up to 3%. Twice the atoms raised silicon's by 11%. VASP's force constants, with our own sum, agreed within about 1% in one cell.", "cautions": ["Some of these results are doubtful; see the notes after them."], "at_300_k_w_per_m_k": 0.643, "its_standard_error_over_the_cells": 0.01, "by_cell_at_300_k_w_per_m_k": {"1": 0.618, "2": 0.656, "3": 0.626, "4": 0.632, "5": 0.7, "6": 0.628}, "thermal_diffusivity_at_300_k_mm2_per_s": 0.397, "by_temperature_w_per_m_k": {"100 K": 0.355, "150 K": 0.484, "200 K": 0.562, "250 K": 0.611, "300 K": 0.643, "400 K": 0.681, "500 K": 0.702, "600 K": 0.714}, "notes_on_the_results": {"cautions": ["In cells 1, 2, 3, 5 and 6, halving or doubling the Gaussian changes the value at 100 K by 10 to 13%."]}}, "minimum_thermal_conductivity": {"method": "Cahill and Pohl's formula, for comparison, with the speeds of sound from Voigt's averages of VASP's r²SCAN+rVV10 elastic constants. For those a learned potential proposed how the ions follow a strain.", "known_error": "For 17 films, the value at 300 K was a median 0.75 of the measured one, and 0.55 to 1.5 for eight in ten. It told them apart no better than one constant does.", "longitudinal_and_transverse_speeds_km_per_s": [7.1, 4.31], "at_300_k_w_per_m_k": 1.1, "at_high_temperature_w_per_m_k": 1.3}, "thermodynamics": {"method": "Our harmonic sums over the same r²SCAN+rVV10 modes of our DFT code, at constant volume.", "known_error": "They weren't checked against measurements. They leave out anharmonicity, expansion, the glass transition and the configurational entropy.", "heat_capacity_j_per_g_k": {"100 K": 0.269, "150 K": 0.437, "200 K": 0.572, "250 K": 0.676, "300 K": 0.757, "400 K": 0.867, "500 K": 0.936, "600 K": 0.981}, "vibrational_entropy_at_300_k_j_per_k_and_mole_of_atoms": 15.6, "zero_point_energy_mev_per_atom": 92.2}, "vibrations": {"method": "Our sums over the same harmonic r²SCAN+rVV10 modes and Allen–Feldman diffusivities of our DFT code, with the cells pooled. A participation ratio is 1 where all atoms share a mode's energy equally.", "known_error": "They weren't checked against measurements. In four cells of various glasses, VASP's wavenumbers agreed within about 5 cm⁻¹ (root mean square). So small a cell describes the lowest band poorly, and overstates a localised mode's participation ratio.", "columns": ["per cent of the modes", "their mean diffusivity in mm²/s", "per cent of the conductivity at 300 K", "their mean participation ratio at Γ", "per cent of the infrared intensity at Γ, by the Born charges of cells 1, 3 and 5"], "by_wavenumber_per_cm": {"0 to 100": [3.6, 1.32, 17.8, 0.3, 0.3], "100 to 200": [16.3, 0.581, 34.1, 0.41, 0.9], "200 to 300": [14.3, 0.481, 22.9, 0.44, 1.8], "300 to 400": [16.0, 0.328, 15.8, 0.42, 3.2], "400 to 500": [15.1, 0.165, 6.5, 0.31, 5.2], "500 to 600": [7.4, 0.089, 1.4, 0.17, 3.9], "600 to 700": [4.8, 0.045, 0.4, 0.11, 5.1], "700 to 800": [5.5, 0.044, 0.3, 0.08, 16.3], "800 to 900": [6.4, 0.064, 0.4, 0.1, 28.8], "900 to 1000": [5.2, 0.064, 0.3, 0.09, 24.2], "1000 to 1100": [1.6, 0.033, 0.0, 0.06, 5.1], "1100 to 1200": [0.9, 0.005, 0.0, 0.03, 1.1], "1200 to 1300": [0.1, 0.0, 0.0, 0.01, 0.1], "1300 to 1400": [0.1, 0.019, 0.0, 0.01, 1.3], "1900 to 2000": [0.1, 0.0, 0.0, 0.01, 0.1], "2000 to 2100": [0.1, 0.0, 0.0, 0.01, 0.0], "2100 to 2200": [1.3, 0.001, 0.0, 0.01, 1.4], "2200 to 2300": [0.8, 0.0, 0.0, 0.01, 0.8], "3400 to 3500": [0.3, 0.0, 0.0, 0.01, 0.3], "3500 to 3600": [0.1, 0.0, 0.0, 0.01, 0.0]}}, "dielectric_response": {"method": "Perturbation theory in r²SCAN+rVV10 by our DFT code, on a shifted 2×2×2 mesh, with the ions' part from the harmonic modes at Γ. One soft mode can dominate that part in a cell, so these are medians over cells 1, 3 and 5.", "known_error": "These weren't checked against measurements, and defect levels in a quenched cell's gap can inflate them. In 16 cells the electronic constant was a median 7% above that of a method in VASP, and the static one 11%.", "electronic_dielectric_constant": 9.4, "static_dielectric_constant": 12.7, "mean_born_charges_e": {"H": -0.47, "N": -3.06, "O": -2.36, "Si": 1.3}}, "run_times": ["r²SCAN+rVV10 relaxation, perturbation theory with a field and Allen–Feldman sums in our DFT code, 3 runs (103 to 104 atoms): 823 to 901 s each on 16 vCPUs (AMD EPYC).", "r²SCAN+rVV10 relaxation, perturbation theory and Allen–Feldman sums in our DFT code, 3 runs (110 atoms): 1,617 to 1,757 s each on 16 vCPUs (AMD EPYC)."]}